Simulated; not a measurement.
{"formula": "Pt5Ag3", "space_group": "C2/m", "property": "optical response and colour of a metal", "method": {"name": "r²SCAN", "program": "dft", "known_error": "In our tests on 21 metals, its reflectance near 633 nm missed the measured one by 4 percentage points in the median, but by 19 to 28 in copper, TiN and AuAl₂, and in an earlier test by 38 in VN."}, "notes": ["The spectrum is that of independent particles, without local fields or spin–orbit coupling. The free electrons' damping isn't calculated, but taken as 0.1 eV. The transitions between bands are smeared by 0.1 eV, and their lifetimes, which would smooth peaks and dips, are left out.", "A reflectance is a flat surface's at normal incidence, and the colour is that of its mirror reflection in daylight. They and ε are means over polarisations. The film is free-standing and has that mean ε, and the sunlight is AM1.5G. The sphere is far smaller than the wavelength, and a value for a range is a mean over photon energy.", "r²SCAN puts the filled d bands of Ag too high, so any transitions from them begin too low, in a true metal by some tenths of an eV.", "The lowest plasmon is taken as the first energy at which ε₁ rises through zero with an ε₂ under 2, or under 5 if that zero is sharp. The strongest peak of energy loss can lie far higher. Over 8 eV ε₁ often grazes zero, so the plasmon can be many eV wide, and another zero could have counted. Its energy hasn't been tested against measurement."], "values": {"unscreened_plasma_energy_of_free_electrons_eV": 4.98, "least_unscreened_plasma_energy_over_polarisations_eV": 3.84, "polarisation_of_plasmon_and_onset": "in the direction in which the crystal conducts best", "lowest_plasmon_eV": 23.85, "interband_onset_eV": null, "reflectance_percent": {"450 nm": 61, "550 nm": 66, "633 nm": 70, "650 nm": 71}, "permittivity_at_633_nm": {"ε1": -14, "ε2": 18}, "interband_ε2": {"0.5 eV": 132, "0.75 eV": 75, "1 eV": 50, "1.25 eV": 36, "1.5 eV": 26, "2 eV": 17, "3 eV": 10, "5 eV": 5.0}, "plasmonic_quality_−ε1/ε2_at_633_nm": 0.77, "colour_CIELAB": {"L*": 85, "a*": 1, "b*": 5, "C*": 5}, "sunlight_absorbed_by_an_opaque_piece_percent": 28, "daylight_through_a_10_nm_film_percent": 25, "width_of_hyperbolic_range_eV": 0.0, "absorption_of_a_small_sphere_in_water_um2_per_um3": {"400 to 700 nm": 17, "700 to 1350 nm": 3.1}, "mean_interband_ε2_from_800_to_2500_nm": 57}, "structure": {"cell": {"a": 12.23, "b": 2.779, "c": 9.41, "beta": 127.3}, "sites": [["Pt", "2a", 0, 0, 0], ["Pt", "4i", 0.2497, 0, 0.7614], ["Pt", "4i", 0.3787, 0, 0.1264], ["Ag", "2d", 0, 0.5, 0.5], ["Ag", "4i", 0.1287, 0, 0.3754]], "relaxed_in": "r²SCAN", "starting_structure": "a calculated one from the Alexandria database"}, "ground_state": {"method": "r²SCAN", "program": "dft", "energy_above_hull_meV_per_atom": 54, "magnetic_order": "none"}, "notes_on_the_results": {"notes": ["The free electrons' plasma energy is 4.98 eV (6.2 along b, 4.5 at 14° from a and 3.8 at 23° from c). The plasmon is given for light polarised in the direction in which the crystal conducts best. That polarisation's ε₁ first rises through zero at 6.08 eV, but with an ε₂ of 4.2 that is too damped to count as a plasmon. With such a loss a zero counts only if its width is under a fifth of its energy, and this one's width is more than that energy. The lowest zero that is sharp, or has little loss, is the plasmon at 23.85 eV.", "For light polarised in the direction in which the crystal conducts best, the ε₂ of the transitions between bands is already over 1 at 0.3 eV, the lowest energy that is looked at, so no onset is given. A clear window, in which it stays under 1 just above the plasmon, is looked for only where the plasmon lies under 5 eV.", "At 633 nm, depending on the polarisation, the reflectance runs from 66 to 73%, a contrast of 7 points.", "The absorption of a small sphere of it in water has no strong, clear peak between 0.5 and 5 eV, but rises to 93 μm² per μm³ by 5 eV. The sphere's plasmon needs ε₁ near −3.5 and a small ε₂.", "From 5.81 eV to 6.07 eV, ε₁ is negative for one polarisation and positive for another. But to count as hyperbolic it has to be larger in size than ε₂ in both, and no such range is 0.05 eV wide. Within that stretch it comes nearest at 5.91 eV, where ε is −0.17 + 4.2i along b and 0.17 + 4.1i at 12° from a.", "The remaining notes are on the crystal's structure and ground state.", "Another structure of this formula, one from Alexandria in space group Amm2, lies 28 meV per atom below the crystal."]}, "run_times": {"this_property": ["r²SCAN single point with independent-particle optics (8 atoms, 540 k-points, 140 bands, k·p interpolation between the k-points): 2.0 min on 4 vCPUs (AMD EPYC)."]}}